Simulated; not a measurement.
{"fragment": "RuH2(PF3)3", "formula": "RuP3H2F9", "face": "RuAl(110)", "about": "Part of a network of reactions for the thermal atomic layer deposition of RuAl on itself. The slab was cut from the crystal at rev-vdW-DF2's lattice (a = 2.993 Å), and is 6.3 Å thick, with its lowest 50% of atoms held and Al and Ru outermost. In rev-vdW-DF2 its surface energy is 42% above that of the lowest face that was tried, (100), at chemical potentials midway between those of the film's equilibria with its two neighbouring solids. In rev-vdW-DF2's tests of this slab with Cl, CO and an adatom, a finer k-mesh than the energies' moved an energy of adsorption by up to 0.007 eV (0.4%), a wider cell (where the site was the same) by 0.01 eV (0.6%), and more held layers by 0.05 eV (2.7%), where the percentages are of those energies' mean size. The clean slab has no moment in rev-vdW-DF2, but r²SCAN+rVV10 has a magnetic state that is 1 meV an atom lower, which isn't used.", "method": "Plane-wave PAW DFT. rev-vdW-DF2 made the structures and vibrations, from starts that learned potentials proposed, and r²SCAN+rVV10, optB88-vdW and RPBE are single points on those structures. optB88-vdW is close kin to rev-vdW-DF2, so their agreement shows little, and RPBE has no dispersion, so it binds large fragments too weakly. A star marks what is adsorbed. Each fragment is alone in its cell on a clean face, where a film that grows is crowded and rough. Energies are electronic, with no zero-point energy unless they say so. The slab is Al56Ru56, with its lowest 56 atoms held, in a cell of 1.77 nm² by 25 Å, with a dipole correction. Its k-mesh is 2×2 shifted for structures and 3×3 shifted for energies, which are extrapolated from a Gaussian smearing of 0.2 eV. Each energy had a search for lower electronic states. rev-vdW-DF2's also tested for a magnet, and the other methods have spin only where it found one. Free molecules and solids were relaxed in rev-vdW-DF2 too, in cells and meshes of their own, and each method has one cutoff for them and the slab. Atoms count as bonded within 1.22 times the sum of their covalent radii plus 0.1 Å, and hollows of different stacking aren't told apart. Wavenumbers are with the slab held still, so by the reduced mass the stretch of a bond to one of its atoms is too low, by up to about half where that atom is much the lighter.", "search": "The learned potential PET-MAD relaxed 112 starts, which were made by docking it at random sites. It then tried 96 changes to the lowest. Another learned potential relaxed 144 more starts. DFT relaxed 5 of the proposed structures. Its state came from none of those searches' starts, but from a second search or a saddle's descent.", "known_errors": ["Against 9 binding energies of H, O and small molecules on Ru, Rh and Ir, derived from measurements, the mean absolute error was 0.33 eV (29% of the mean size) in rev-vdW-DF2, 0.49 (43%) in r²SCAN+rVV10, 0.33 (29%) in optB88-vdW and 0.29 (25%) in RPBE. In rev-vdW-DF2, all of them were too strong. RPBE's error is mostly that of NH₃ and two alkanes, which it binds too weakly or not at all. In rev-vdW-DF2, 7 differences between them of over 0.2 eV (0.61 on average) were 25% off, and 100% had the right sign. So rev-vdW-DF2 missed our pass mark (0.2 eV and 25%, with differences under 50% off and 85% right in sign). Trends between faces are barely tested. No measured case had a halogen, a precursor or a large ligand, or was on Mo or a compound.", "In all 26 whole reactions that were checked against tabulated enthalpies (of metal halides, carbonyls and RuO₄), all four methods put the way from the gaseous precursor to the film too far uphill, by a mean 1.6 to 1.9 eV a molecule (47% to 57% of the mean size). Their spread doesn't show this error, and how it's shared among the steps is unknown.", "A random 75 early fragments were searched again, about three times as hard and from another seed. In rev-vdW-DF2 that found a state over 0.1 eV lower (3% of a mean formation energy) in 6 of them, by at most 0.8 eV. The larger ones among them had had about 50 to 65 starts on PET-MAD, where later ones have 112."], "first_starts_that_became_something_else_on_PET-MAD": {"RuH2(PF2)(PF3)2* + F*": 15, "RuH(PF2)(PF3)2* + F* + H*": 12, "RuH(PF2)2(PF3)* + 2 F* + H*": 8, "Ru(PF3)3* + 2 H*": 5, "others": 52}, "formation_energy_eV": {"reaction": "Ru(solid) + 9 HF(g) + 3 PH3(g) → RuH2(PF3)3* + 8 H2(g)", "rev-vdW-DF2": -8.24, "r²SCAN+rVV10": -9.47, "optB88-vdW": -8.65, "RPBE": -5.36, "range": "4.11 eV, 52% of their mean size (1.23 eV without RPBE)", "signs": "agree"}, "in_rev-vdW-DF2": {"bonded": "Ru to 2 Al and 2 Ru; H to 1 Al and 1 Ru (×2)", "bonds_to_the_slab_Å": {"Ru1–Al(s)": [2.64, 2.77], "Ru1–Ru(s)": [3.02, 3.02], "H14–Ru(s)": [1.78], "H14–Al(s)": [2.01], "H15–Ru(s)": [1.78], "H15–Al(s)": [2.01]}, "own_bonds_Å": {"Ru1–P3": 2.21, "F2–P3": 1.58, "P3–F4": 1.58, "P3–F5": 1.6, "Ru1–P7": 2.23, "F6–P7": 1.58, "P7–F8": 1.58, "P7–F9": 1.58, "Ru1–P11": 2.21, "F10–P11": 1.6, "P11–F12": 1.58, "P11–F13": 1.58, "Ru1–H14": 1.91, "Ru1–H15": 1.9}, "bader_charge_e": -1.13, "bader_charges_e": {"Ru1": -0.27, "F2": -0.81, "P3": 2.33, "F4": -0.79, "F5": -0.82, "F6": -0.8, "P7": 2.37, "F8": -0.79, "F9": -0.8, "F10": -0.82, "P11": 2.33, "F12": -0.79, "F13": -0.81}, "work_function_eV": {"clean": 4.91, "with_it": 5.19}, "d_band_centre_of_the_bonded_atoms_when_clean_eV": -0.83, "largest_move_of_a_slab_atom_Å": 0.08, "wavenumbers_cm-1": "26 28 29 34 53 55 56 57 59 77 81 111 180 187 188 202 204 210 277 281 302 328 334 349 358 367 375 480 485 494 627 639 740 751 783 788 800 803 810 812 815 830 864 1240 1256", "poses_and_their_eV_above_it_on_the_structures_mesh": [["Ru to 2 Al and 2 Ru; H to 1 Al and 1 Ru (×2)", 0.0], ["Ru to 1 Al and 2 Ru; H to 1 Ru (×2)", 0.22], ["Ru to 1 Al and 2 Ru; H to 2 Ru; H to 1 Ru", 0.27], ["Ru to 1 Al and 2 Ru; F to 1 Ru; P to 1 Ru; H to 1 Ru", 0.4]], "structure_Å": "Ru1 0.00 0.00 2.19; F2 -2.26 2.20 3.22; P3 -1.88 0.67 3.14; F4 -2.04 0.37 4.69; F5 -3.32 0.11 2.73; F6 1.56 2.57 3.59; P7 1.39 1.00 3.61; F8 1.15 0.84 5.17; F9 2.94 0.63 3.61; F10 -0.99 -3.17 2.73; P11 0.02 -1.99 3.14; F12 -0.32 -2.04 4.69; F13 1.34 -2.86 3.22; H14 1.63 -0.48 1.32; H15 0.08 1.69 1.33; Al(s) 1.30 0.92 -0.08; Al(s) -1.19 -0.84 0.00; Ru(s) -1.14 1.79 0.04; Ru(s) 1.31 -1.67 0.04"}, "doubts": ["Some of these results are doubtful; see the notes after them."], "notes_on_the_results": {"doubts": ["In DFT 1 of its 5 starts didn't stay whole, and the lowest of those became RuH(PF3)3* + H*, so this minimum may be a high and short-lived one, whose energy is no guide to how strongly the face binds it."]}, "run_times": ["a search for a fragment's poses with the learned potential PET-MAD (127 atoms): 1,373 s on 16 vCPUs (Intel Xeon).", "relaxations with a learned potential, and not DFT (127 atoms): 35 s on one shared H100.", "rev-vdW-DF2 relaxation of a slab, 6 runs (112 to 127 atoms): 59 to 1,442 s each on 16 vCPUs (AMD EPYC, Intel Xeon).", "rev-vdW-DF2 single point on a slab, with a search for lower electronic states, 3 runs (112 to 127 atoms): 43 to 1,091 s each on 16 vCPUs (AMD EPYC, Intel Xeon).", "r²SCAN+rVV10 single point on a slab, with a search for lower electronic states, 2 runs (112 to 127 atoms): 177 to 708 s each on 16 vCPUs (AMD EPYC, Intel Xeon).", "optB88-vdW single point on a slab, with a search for lower electronic states, 2 runs (112 to 127 atoms): 196 to 302 s each on 16 vCPUs (Intel Xeon).", "RPBE single point on a slab, with a search for lower electronic states, 2 runs (112 to 127 atoms): 69 to 71 s each on 16 vCPUs (AMD EPYC).", "rev-vdW-DF2 force constants of an adsorbate by finite differences in the DFT code, 3 runs (127 atoms): 717 to 1,606 s each on 16 vCPUs (AMD EPYC, Intel Xeon)."]}